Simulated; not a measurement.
{"series": "Capture at the levels of Mg_Si in α-quartz SiO₂", "what_changes": "the charge", "about": "These values are gathered from the members' own records, and the series may have further members that aren't given here. A pair of members is compared in the methods that have both. The methods disagree on it if two put it in opposite orders, each by more than any stated margin, and it's otherwise too close to tell if one is within that margin. Signs are counted likewise. A percentage is null where the mean size is within the margin. Agreement between methods doesn't show that they're right.", "quantities": [{"quantity": "the level above the valence band, in eV", "methods_and_checks": ["DFT, in supercells of 120 to 224 sites, with the screened hybrid HSE06, r²SCAN with 1/ε∞ of exact exchange (DD-r²SCAN), the middle-range hybrid HISS and plain r²SCAN. Each has its own band edges and its own curves, along the line between the two charges' minima. A small v is a vacancy. HSE06's levels passed their lab check, missing 55 measured ones, mostly in Si, Ge and GaN, by 0.13 eV on average (10% of the gap), while HISS's and r²SCAN's failed it. HSE06's differences within a host missed by 0.14 eV, nearly their own mean size, its only three in oxides were about 0.4 eV too shallow, and no gate oxide or silicon nitride was checked."], "members": [{"member": "(+1/0)", "note": "Its own record has further notes. In Mg_Si(+1), Mg has left its site. In Mg_Si(0), Mg has left its site. The search for starts, in HSE06 or r²SCAN, met a state well under its own lowest Mg_Si(+1), at this charge or another, in which the host had rearranged further or another defect had formed. That state wasn't taken as a start.", "HSE06": 1.18, "DD-r²SCAN": 2.99}, {"member": "(0/-1)", "note": "Its own record has further notes. In Mg_Si(0), Mg has left its site.", "HSE06": 2.15, "DD-r²SCAN": 3.42, "HISS": 2.77, "r²SCAN": 0.81}, {"member": "(-1/-2)", "note": "Its own record has further notes.", "HSE06": 3.02, "DD-r²SCAN": 4.88, "HISS": 3.7, "r²SCAN": 2.44}]}, {"quantity": "the mean of the two charges' relaxation energies, in eV", "methods_and_checks": ["DFT, in supercells of 120 to 224 sites, with the screened hybrid HSE06, r²SCAN with 1/ε∞ of exact exchange (DD-r²SCAN), the middle-range hybrid HISS and plain r²SCAN. Each has its own band edges and its own curves, along the line between the two charges' minima. A small v is a vacancy. These missed their lab check: 20 in HSE06, mostly in GaN, were too large by 0.17 eV on average (53% of their mean), as an offset and not a factor, though changes within a host were good to 28%."], "members": [{"member": "(+1/0)", "note": "Its own record has further notes. In Mg_Si(+1), Mg has left its site. In Mg_Si(0), Mg has left its site.", "HSE06": 1.4, "DD-r²SCAN": 1.73, "HISS": 1.68}, {"member": "(0/-1)", "note": "Its own record has further notes. In Mg_Si(0), Mg has left its site.", "HSE06": 3.91, "DD-r²SCAN": 4.97, "HISS": 4.76, "r²SCAN": 3.1}, {"member": "(-1/-2)", "note": "Its own record has further notes.", "HSE06": 1.09, "DD-r²SCAN": 1.62, "HISS": 1.5, "r²SCAN": 0.67}], "agreement": {"margin": 0.03, "all methods": {"on_each_member's_sign": {"agree": 3, "disagree": 0}, "on_each_pair's_order": {"agree": 3, "disagree": 0}}, "DD-r²SCAN against HSE06": {"on_each_member's_sign": {"agree": 3, "disagree": 0}, "on_each_pair's_order": {"agree": 3, "disagree": 0}, "mean_difference": 0.64, "mean_absolute_difference_as_percent_of_the_mean_size": 30.0, "mean_absolute_difference_in_changes_between_members_as_percent_of_their_mean_size": 25.9}, "HISS against HSE06": {"on_each_member's_sign": {"agree": 3, "disagree": 0}, "on_each_pair's_order": {"agree": 3, "disagree": 0}, "mean_difference": 0.513, "mean_absolute_difference_as_percent_of_the_mean_size": 24.1, "mean_absolute_difference_in_changes_between_members_as_percent_of_their_mean_size": 20.2}, "r²SCAN against HSE06": {"on_each_member's_sign": {"disagree": 0}, "on_each_pair's_order": {"disagree": 0}, "mean_difference": -0.615, "mean_absolute_difference_as_percent_of_the_mean_size": 24.6, "mean_absolute_difference_in_changes_between_members_as_percent_of_their_mean_size": 13.8}}}, {"quantity": "the classical barrier to capturing an electron, in eV, where the level is in the gap and the curves give one under 2.5", "methods_and_checks": ["DFT, in supercells of 120 to 224 sites, with the screened hybrid HSE06, r²SCAN with 1/ε∞ of exact exchange (DD-r²SCAN), the middle-range hybrid HISS and plain r²SCAN. Each has its own band edges and its own curves, along the line between the two charges' minima. A small v is a vacancy. These missed their lab check: half of 16 in HSE06 were 0.12 to 2.3 eV where the measured activation energy is under 0.09, so a high one doesn't show that the real capture is slow."], "members": [{"member": "(+1/0)", "note": "Its own record has further notes. In Mg_Si(+1), Mg has left its site. In Mg_Si(0), Mg has left its site. HSE06's is over 2.5."}, {"member": "(0/-1)", "note": "Its own record has further notes. In Mg_Si(0), Mg has left its site. DD-r²SCAN's rests on an extended curve.", "HSE06": 0.0, "DD-r²SCAN": 0.05, "HISS": 0.0, "r²SCAN": 0.01}, {"member": "(-1/-2)", "note": "Its own record has further notes."}]}, {"quantity": "the classical barrier to capturing a hole, in eV, where the level is in the gap and the curves give one under 2.5", "methods_and_checks": ["DFT, in supercells of 120 to 224 sites, with the screened hybrid HSE06, r²SCAN with 1/ε∞ of exact exchange (DD-r²SCAN), the middle-range hybrid HISS and plain r²SCAN. Each has its own band edges and its own curves, along the line between the two charges' minima. A small v is a vacancy. These missed their lab check: half of 16 in HSE06 were 0.12 to 2.3 eV where the measured activation energy is under 0.09, so a high one doesn't show that the real capture is slow."], "members": [{"member": "(+1/0)", "note": "Its own record has further notes. In Mg_Si(+1), Mg has left its site. In Mg_Si(0), Mg has left its site. DD-r²SCAN's and HISS's rest on an extended curve.", "HSE06": 0.0, "HISS": 0.01}, {"member": "(0/-1)", "note": "Its own record has further notes. In Mg_Si(0), Mg has left its site.", "HSE06": 0.0, "DD-r²SCAN": 0.01, "r²SCAN": 0.02}, {"member": "(-1/-2)", "note": "Its own record has further notes. HSE06's is not found, as the level stops moving. HISS's and r²SCAN's rest on an extended curve. In HSE06 the carrier moves to other atoms on the way to the valence band, and the curves follow it."}]}]}